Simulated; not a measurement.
{"formula": "Mn3GeI8", "space_group": "R-3m", "property": "band gap", "method": {"name": "HSE06, without phonons or spin–orbit coupling, but for the values that name the coupling", "program": "dft", "known_error": "We have no test on such magnets, and in our tests on 44 magnetic insulators of 3d metals HSE06 missed the measured gap by 0.7 eV on average."}, "notes": ["Whether the gap is direct is judged in the zone of the magnetic cell, which is twice as large as the crystal's primitive cell and folds its bands.", "Excitations within a partly filled d shell can absorb light far below this gap.", "That is with the moments along c, and is only an estimate, since a magnet's band edges may be other states in the two methods.", "The remaining notes are on the crystal's structure and ground state.", "r²SCAN+U+rVV10 can choose the wrong magnetic order, or give one to a crystal that really has none."], "values": {"band_gap_eV": 3.13, "gap_type": "indirect", "least_direct_gap_eV": 3.18, "band_gap_with_spin_orbit_eV": 3.07, "sizes_of_the_largest_moments_within_atomic_spheres_μB": {"Mn": 4.63}}, "structure": {"cell": {"a": 8.335, "c": 20.613}, "sites": [["Mn", "9d", 0.5, 0, 0.5], ["Ge", "3b", 0, 0, 0.5], ["I", "6c", 0, 0, 0.2472], ["I", "18h", 0.1634, 0.8366, 0.0847]], "relaxed_in": "r²SCAN+U+rVV10 (U = 1.7 eV on Mn)", "starting_structure": "a calculated one from the Alexandria database"}, "ground_state": {"method": "r²SCAN+U+rVV10", "program": "dft", "energy_above_hull_meV_per_atom": 2, "band_gap_eV": 2.65, "band_gap_with_spin_orbit_eV": 2.59, "magnetic_order": "antiferromagnetic"}, "notes_on_the_results": {"notes": ["The gap with spin–orbit coupling is HSE06's, less the 0.06 eV that the coupling takes from the gap in r²SCAN+U+rVV10 on this structure.", "The remaining notes are on the crystal's structure and ground state.", "The crystal's relaxation began in space group C2/m with 12 atoms in the primitive cell, and ended within 0.03 Å of the higher symmetry of space group R-3m."]}, "run_times": {"this_property": ["HSE06 single point with band energies (24 atoms, 15 k-points, bands at 6 k-points, spin-polarised): 1.7 min on 32 vCPUs (AMD EPYC).", "PBEsol+U single point (24 atoms, 3 k-points, spin-polarised): 19 s on 4 vCPUs (Intel Xeon Platinum 8375C).", "HSE06 single point (24 atoms, 15 k-points, spin-polarised): 4.9 min on 32 vCPUs (AMD EPYC).", "Together these used 3.5 vCPU-hours."]}}